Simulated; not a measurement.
{"material": "amorphous Ca₂Sc₂O₅ on GaN", "family": "amorphous insulators on GaN and silicon carbide", "design": {"channel": "GaN", "host": "Ca", "guest": "Sc", "share": 0.5, "nitrogen": 0}, "what": "one cell of amorphous Ca₂Sc₂O₅", "formula": "Ca24Sc24O60", "method": "Quenched from the melt with the learned potential PET-MAD, which also gave the vibrations, and relaxed with its cell in r²SCAN (our DFT code). The gap with vibrations is from one snapshot, so its difference from the gap at rest is noisy. A gap is at Γ. It passes over one filled level for every 20 anions, and up to as many empty ones that are spread over fewer than ten atoms. Our DFT code is version 0.2.0, and VASP is version 6.6.1, in our patched build r10. PET-MAD gives forces in two ways, as the gradient of its energy and by a quicker direct prediction, which needn't agree with it. This cell was quenched with the gradient, and the glasses in the method's own check against measurements with the direct forces. The optical permittivity is from r²SCAN in VASP.", "check_against_measurements": {"summary": "Barriers for holes were compared with 18 photoemission values from three groups, mostly of simple oxides on GaN. A change of insulator within one group's values was 0.63 eV off, against 1.03 eV for predicting no change, but among the metal oxides alone it was hardly better than predicting no change. Barriers for electrons failed the same check (1.6 eV off, no better than no change), and oxynitrides, the interface's own dipole and the other properties are unchecked.", "properties": {"barrier for holes": {"bar": "missed, with an error in a change of 0.63 eV, where 0.5 was allowed and predicting no change gives 1.03", "least_change_taken_as_resolved": "0.65 eV"}}, "failed": {"barrier for electrons": "an error in a change of 1.63 eV, against a bar of 0.50 and 1.60 for predicting no change"}}, "known_limit": "Against 12 measured cases on GaN and SiC, ten of this method's conduction edges were within about 0.8 eV, as often high as low. MgO's was about 3 eV too low, and that of an oxide of Al and Ti 1.5 eV too high. So a change in the barrier for electrons between insulators was no better than predicting none.", "caveats": ["By our own rule, a cell is partly crystallised if its cations' strongest Bragg peak is over half a perfect crystal's. Glassy ones have 0.15 to 0.4 of it, and some lie between.", "The hybrid's gaps of these glasses can miss those of real films by about 2 eV either way. Silica's is 9.9 eV against a measured 8.9 (Afanas'ev and Stesmans, 2000), and MgO's barriers on GaN are 2.3 eV for holes and 0.1 for electrons, against a measured 1.2 and 2.8 (Supardan and colleagues, 2019)."], "quench_ps": 13.8, "partly_crystallised": false, "density_g_cm3": 3.225, "optical_permittivity_zz": 3.599, "gap_ev": {"r2scan": 4.015, "hse06": 4.996, "dielectric_dependent_pbe0": 5.979, "dielectric_dependent_pbe0_with_vibrations": 5.771}, "cations": {"Ca": {"anions_around": 5.667, "median_bond_angstrom": 2.362}, "Sc": {"anions_around": 5.458, "median_bond_angstrom": 2.093}}, "largest_force_left_ev_angstrom": 0.021, "structure_from_learned_potential": {"lattice_angstrom": [[11.59, 0.0, 0.0], [0.0, 11.59, 0.0], [0.0, 0.0, 11.59]], "sites_fractional": [["O", 0.8417, 0.3909, 0.9319], ["O", 0.0329, 0.4912, 0.434], ["Ca", 0.2462, 0.3632, 0.8425], ["O", 0.076, 0.5069, 0.1951], ["O", 0.4166, 0.8345, 0.1789], ["Sc", 0.3177, 0.1673, 0.0877], ["O", 0.3954, 0.9503, 0.7245], ["Sc", 0.4371, 0.3332, 0.6475], ["O", 0.2201, 0.3571, 0.3391], ["Ca", 0.541, 0.2209, 0.8724], ["O", 0.8784, 0.7899, 0.2983], ["Sc", 0.9529, 0.4117, 0.2996], ["O", 0.6407, 0.9285, 0.2523], ["Sc", 0.8014, 0.8973, 0.1902], ["O", 0.9524, 0.8275, 0.7984], ["Sc", 0.3113, 0.7938, 0.7401], ["O", 0.7325, 0.1343, 0.4948], ["Sc", 0.1665, 0.5629, 0.3497], ["Sc", 0.7062, 0.4622, 0.3342], ["O", 0.387, 0.2168, 0.5118], ["O", 0.6596, 0.1579, 0.1368], ["O", 0.1285, 0.0346, 0.2462], ["Sc", 0.4551, 0.6607, 0.2345], ["Ca", 0.1416, 0.3504, 0.5224], ["Sc", 0.9035, 0.2497, 0.82], ["Ca", 0.8389, 0.9909, 0.8959], ["O", 0.3073, 0.9571, 0.4212], ["Sc", 0.2322, 0.4065, 0.1654], ["Sc", 0.5522, 0.0251, 0.1355], ["O", 0.2327, 0.0267, 0.0241], ["Ca", 0.011, 0.4419, 0.0108], ["Ca", 0.9302, 0.1573, 0.5378], ["Sc", 0.9765, 0.6682, 0.2009], ["Ca", 0.2104, 0.8826, 0.1489], ["Ca", 0.4976, 0.8007, 0.9969], ["O", 0.8875, 0.0354, 0.2482], ["O", 0.2404, 0.4754, 0.0013], ["O", 0.2661, 0.5774, 0.4887], ["O", 0.2694, 0.3914, 0.6548], ["Ca", 0.8721, 0.641, 0.4606], ["O", 0.4806, 0.4778, 0.5641], ["O", 0.5274, 0.624, 0.0724], ["Sc", 0.0142, 0.1308, 0.1559], ["Ca", 0.5468, 0.8719, 0.6347], ["O", 0.9137, 0.1009, 0.7337], ["O", 0.1642, 0.2452, 0.1023], ["O", 0.0224, 0.6027, 0.8684], ["Ca", 0.0367, 0.965, 0.6791], ["Ca", 0.2684, 0.7739, 0.4695], ["O", 0.4642, 0.752, 0.3987], ["Ca", 0.7113, 0.5395, 0.0289], ["O", 0.8366, 0.3354, 0.4017], ["O", 0.4971, 0.0036, 0.9753], ["Ca", 0.7437, 0.9291, 0.4484], ["O", 0.1226, 0.1533, 0.5166], ["O", 0.6919, 0.757, 0.5558], ["O", 0.7122, 0.5286, 0.4999], ["O", 0.1872, 0.0473, 0.786], ["Sc", 0.7943, 0.7696, 0.7127], ["Ca", 0.4052, 0.4187, 0.3844], ["O", 0.9771, 0.0951, 0.9911], ["Sc", 0.0614, 0.6984, 0.7253], ["O", 0.3928, 0.3313, 0.1448], ["O", 0.851, 0.5486, 0.2904], ["Sc", 0.1273, 0.1356, 0.9196], ["O", 0.4433, 0.3876, 0.81], ["Ca", 0.7223, 0.0968, 0.6934], ["Ca", 0.023, 0.918, 0.364], ["O", 0.7058, 0.915, 0.7464], ["Sc", 0.5692, 0.6292, 0.5004], ["Sc", 0.4562, 0.915, 0.3449], ["O", 0.8846, 0.6052, 0.0686], ["O", 0.9225, 0.6525, 0.6437], ["Ca", 0.2459, 0.1428, 0.3585], ["O", 0.5766, 0.2238, 0.6542], ["Ca", 0.7737, 0.1886, 0.2995], ["Ca", 0.7229, 0.3468, 0.5615], ["O", 0.5954, 0.3446, 0.0056], ["Ca", 0.8691, 0.5106, 0.77], ["O", 0.34, 0.19, 0.9159], ["Ca", 0.1945, 0.657, 0.9623], ["O", 0.1195, 0.7301, 0.3302], ["O", 0.7444, 0.1747, 0.8872], ["O", 0.5542, 0.5522, 0.3327], ["O", 0.2322, 0.6338, 0.7635], ["Sc", 0.5516, 0.1607, 0.4819], ["O", 0.0611, 0.7597, 0.0735], ["O", 0.1694, 0.8205, 0.6393], ["Sc", 0.3394, 0.0027, 0.8847], ["O", 0.3187, 0.5566, 0.2415], ["O", 0.4294, 0.7109, 0.6408], ["O", 0.3218, 0.8146, 0.9135], ["O", 0.8694, 0.3333, 0.6772], ["Sc", 0.5582, 0.2948, 0.1804], ["O", 0.921, 0.9564, 0.52], ["O", 0.0671, 0.2924, 0.8656], ["Ca", 0.4416, 0.4641, 0.9916], ["O", 0.7703, 0.6625, 0.8467], ["O", 0.7069, 0.3892, 0.1781], ["Ca", 0.2824, 0.0634, 0.6029], ["O", 0.9179, 0.278, 0.1697], ["O", 0.4255, 0.0995, 0.221], ["O", 0.8075, 0.8547, 0.0282], ["Sc", 0.7613, 0.2774, 0.0359], ["O", 0.5472, 0.9894, 0.4786], ["Sc", 0.3326, 0.556, 0.6398], ["Sc", 0.9147, 0.7281, 0.9547], ["O", 0.5831, 0.2955, 0.3605]]}, "structure_after_r2scan": {"lattice_angstrom": [[11.505, 0.058, 0.064], [0.058, 11.407, 0.038], [0.064, 0.038, 11.774]], "sites_fractional": [["O", 0.8392, 0.3852, 0.937], ["O", 0.0336, 0.5002, 0.4323], ["Ca", 0.2426, 0.3766, 0.8407], ["O", 0.0774, 0.5119, 0.197], ["O", 0.4354, 0.8453, 0.1745], ["Sc", 0.3114, 0.167, 0.0852], ["O", 0.3942, 0.9525, 0.7265], ["Sc", 0.4375, 0.3337, 0.6494], ["O", 0.2193, 0.3611, 0.3373], ["Ca", 0.5364, 0.2135, 0.8722], ["O", 0.8786, 0.7918, 0.2988], ["Sc", 0.9586, 0.4111, 0.3023], ["O", 0.6435, 0.9316, 0.2647], ["Sc", 0.8007, 0.9019, 0.1921], ["O", 0.9488, 0.8259, 0.7989], ["Sc", 0.3097, 0.7941, 0.7401], ["O", 0.7346, 0.1357, 0.4963], ["Sc", 0.1701, 0.5706, 0.346], ["Sc", 0.7053, 0.4572, 0.3298], ["O", 0.3879, 0.2221, 0.5119], ["O", 0.6638, 0.1418, 0.1371], ["O", 0.1361, 0.0406, 0.2441], ["Sc", 0.4612, 0.6631, 0.2309], ["Ca", 0.1452, 0.3586, 0.5203], ["Sc", 0.9011, 0.2471, 0.8226], ["Ca", 0.8358, 0.9894, 0.8965], ["O", 0.3125, 0.9631, 0.4243], ["Sc", 0.2343, 0.4115, 0.1652], ["Sc", 0.546, 0.0102, 0.1353], ["O", 0.2235, 0.0246, 0.0233], ["Ca", 0.0095, 0.4294, 0.0195], ["Ca", 0.9308, 0.1625, 0.5393], ["Sc", 0.972, 0.6675, 0.1989], ["Ca", 0.2099, 0.8804, 0.1528], ["Ca", 0.5065, 0.7965, 0.9862], ["O", 0.8937, 0.0368, 0.2451], ["O", 0.2423, 0.4796, 0.0033], ["O", 0.2664, 0.5767, 0.4863], ["O", 0.2687, 0.3926, 0.655], ["Ca", 0.8739, 0.6356, 0.4627], ["O", 0.4827, 0.479, 0.5639], ["O", 0.5303, 0.6223, 0.071], ["Sc", 0.018, 0.134, 0.1508], ["Ca", 0.5473, 0.8733, 0.6388], ["O", 0.9134, 0.0991, 0.7343], ["O", 0.1601, 0.2531, 0.0994], ["O", 0.0212, 0.6018, 0.8709], ["Ca", 0.0354, 0.9633, 0.6775], ["Ca", 0.2695, 0.7784, 0.4711], ["O", 0.463, 0.7515, 0.3956], ["Ca", 0.712, 0.5309, 0.0331], ["O", 0.8422, 0.3325, 0.404], ["O", 0.4924, 0.0074, 0.9745], ["Ca", 0.7466, 0.9266, 0.4501], ["O", 0.124, 0.1585, 0.516], ["O", 0.6919, 0.7558, 0.5596], ["O", 0.712, 0.5275, 0.4927], ["O", 0.1839, 0.0432, 0.7854], ["Sc", 0.7919, 0.7654, 0.7159], ["Ca", 0.4072, 0.4194, 0.3852], ["O", 0.9683, 0.1097, 0.9864], ["Sc", 0.0595, 0.6956, 0.7277], ["O", 0.3908, 0.3297, 0.1423], ["O", 0.8504, 0.5468, 0.2884], ["Sc", 0.1266, 0.1387, 0.9136], ["O", 0.4436, 0.3874, 0.8101], ["Ca", 0.7239, 0.0966, 0.693], ["Ca", 0.0237, 0.9229, 0.3602], ["O", 0.7036, 0.9136, 0.7503], ["Sc", 0.5696, 0.6302, 0.497], ["Sc", 0.4641, 0.9168, 0.3498], ["O", 0.8831, 0.6019, 0.0693], ["O", 0.9215, 0.6477, 0.6466], ["Ca", 0.2489, 0.1471, 0.3591], ["O", 0.5761, 0.2218, 0.6539], ["Ca", 0.776, 0.1884, 0.298], ["Ca", 0.7234, 0.349, 0.5612], ["O", 0.5915, 0.3316, 0.0088], ["Ca", 0.8703, 0.5065, 0.7783], ["O", 0.3276, 0.191, 0.9145], ["Ca", 0.1912, 0.6596, 0.9612], ["O", 0.1292, 0.7418, 0.324], ["O", 0.7386, 0.1703, 0.8835], ["O", 0.5555, 0.5529, 0.3303], ["O", 0.2332, 0.6301, 0.7657], ["Sc", 0.5547, 0.1614, 0.4846], ["O", 0.0552, 0.763, 0.0718], ["O", 0.1688, 0.8178, 0.6403], ["Sc", 0.3356, 0.9999, 0.8858], ["O", 0.3218, 0.5612, 0.2392], ["O", 0.426, 0.7142, 0.6356], ["O", 0.3257, 0.8115, 0.9125], ["O", 0.8636, 0.3327, 0.6812], ["Sc", 0.5534, 0.2779, 0.1816], ["O", 0.9247, 0.9577, 0.5189], ["O", 0.0661, 0.2981, 0.8608], ["Ca", 0.4432, 0.4605, 0.9922], ["O", 0.7662, 0.66, 0.8507], ["O", 0.7045, 0.3765, 0.1785], ["Ca", 0.2825, 0.0676, 0.6026], ["O", 0.9248, 0.2822, 0.1747], ["O", 0.4295, 0.1071, 0.215], ["O", 0.7988, 0.8556, 0.0318], ["Sc", 0.7557, 0.2642, 0.0345], ["O", 0.5502, 0.9877, 0.4836], ["Sc", 0.332, 0.558, 0.6362], ["Sc", 0.9107, 0.7273, 0.9569], ["O", 0.5828, 0.292, 0.3589]]}, "run_times": ["r²SCAN and HSE06 on the channel's crystal in our DFT code (4 atoms): 11 s on 16 vCPUs (Intel Xeon).", "melt and quench of the insulator on the channel with PET-MAD, 10 runs (294 atoms): 735 to 2,307 s each on 16 vCPUs (AMD EPYC, Intel Xeon).", "r²SCAN relaxation of the stack in our DFT code, 10 runs (384 atoms): 409 to 1,208 s each on 16 vCPUs (AMD EPYC, Intel Xeon).", "melt, quench and vibrations of the glass with PET-MAD, on its energy's gradient, 6 runs (108 atoms): 1,648 to 3,803 s each on 4 vCPUs (AMD EPYC, Intel Xeon).", "r²SCAN relaxation of the glass in our DFT code, 6 runs (108 atoms): 116 to 347 s each on 16 vCPUs (AMD EPYC, Intel Xeon).", "levels of the glass in our DFT code, once with HSE06 and twice with dielectric-dependent PBE0, 6 runs (108 atoms): 269 to 684 s each on 16 vCPUs (AMD EPYC, Intel Xeon)."]}